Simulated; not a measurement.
{"formula": "NbRhSi", "space_group": "Pnma", "property": "orbital make-up of the electronic states", "method": {"name": "r²SCAN, with Löwdin's projections of the states", "program": "our DFT code", "known_error": "In our tests on 61 crystals, our DFT code and VASP agreed within 0.05 eV on a centre and 1 point on a share nine times in ten, but another choice of orbitals often changes a share by 10 to 60% of itself, and typically moves a centre by 0.1 eV, or by 0.3 for an early metal's d and 0.7 for a metal's p."}, "notes": ["Our DFT code projects the states on free atoms' orbitals, made orthogonal by Löwdin's method, and our own script averages over energy, so counts and shares are approximate.", "A shell's centre is the mean energy of the middle 80% of its filled states, over all its element's atoms, and its marks are the means around their 10% and 90% points. Its count includes its share of the bonds, so a formally empty shell has one too.", "Energies are from the Fermi level, and states are counted down to −12 eV, or −17 for Nb 4d and Si 3p. A shell may have gaps between its marks, so its centre is a mean and needn't be a level. Weight in a distant band can pull a mark far out, and the centre too.", "Densities of states are of both spins, and are converged to about 5%, except beside narrow peaks and in dips. Those at the Fermi level are averaged over about 0.1 eV, so beside a steep edge they take in its tail.", "The rest of the states lies in shells that aren't named, such as most elements' outer s, or in no orbital, as between the atoms. Most metals' empty p shells aren't projected on, so their neighbours' counts and shares take in part of that weight."], "structure": {"cell": {"a": 6.413, "b": 3.747, "c": 7.306}, "sites": [["Nb", "4c", 0.025, 0.25, 0.1736], ["Rh", "4c", 0.1445, 0.25, 0.563], ["Si", "4c", 0.2693, 0.25, 0.876]], "relaxed_in": "r²SCAN", "starting_structure": "a measured one from the Crystallography Open Database"}, "values": {"filled_shells": {"Nb 4d": {"electrons_per_atom": 4.3, "centre_eV": -2.6, "lower_mark_eV": -6.3, "upper_mark_eV": -0.6}, "Rh 4d": {"electrons_per_atom": 8.3, "centre_eV": -3.43, "lower_mark_eV": -5.6, "upper_mark_eV": -1.2}, "Si 3p": {"electrons_per_atom": 2.8, "centre_eV": -4.02, "lower_mark_eV": -6.1, "upper_mark_eV": -1.2}}, "states_at_the_fermi_level_per_eV_per_atom": 0.19, "mean_states_per_eV_per_atom_in_ranges_from_the_fermi_level": {"−1.5 to 0 eV": 0.65, "−0.3 to 0 eV": 0.32, "0 to 0.3 eV": 0.23, "0 to 1.5 eV": 0.57}, "shares_at_the_fermi_level_percent": {"Nb 4d": 51, "Rh 4d": 36, "Si 3p": 8, "the rest": 5}, "states_at_the_fermi_level_per_eV_per_atom_of_its_element": {"Nb 4d": 0.29, "Rh 4d": 0.2, "Si 3p": 0.045}}, "ground_state": {"method": "r²SCAN", "program": "our DFT code", "energy_above_hull_meV_per_atom": 0, "magnetic_order": "none"}, "notes_on_the_results": {"notes": ["Within 1.5 eV of the Fermi level the density of states, per eV and atom and averaged over about 0.1 eV, is highest (0.95) at +0.95 eV. Within 1.5 eV of the Fermi level it is lowest (0.17) at +0.05 eV."]}, "run_times": {"this_property": ["Our DFT code, r²SCAN single point with density of states (12 atoms, 300 k-points, 1,620-point k-mesh for the density of states): 24 s on 16 vCPUs (AMD EPYC)."]}}